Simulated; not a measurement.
{"formula": "CrPd4Au", "space_group": "C2/m", "property": "orbital make-up of the electronic states", "method": {"name": "r²SCAN, with Löwdin's projections of the states", "program": "our DFT code", "known_error": "In our tests on 61 crystals, our DFT code and VASP agreed within 0.05 eV on a centre and 1 point on a share nine times in ten, but another choice of orbitals often changes a share by 10 to 60% of itself, and typically moves a centre by 0.1 eV, or by 0.3 for an early metal's d and 0.7 for a metal's p."}, "notes": ["Our DFT code projects the states on free atoms' orbitals, made orthogonal by Löwdin's method, and our own script averages over energy, so counts and shares are approximate.", "A shell's centre is the mean energy of the middle 80% of its filled states, over all its element's atoms, and its marks are the means around their 10% and 90% points. Its count includes its share of the bonds, so a formally empty shell has one too.", "Energies are from the Fermi level, and states are counted down to −12 eV, or −17 for Cr 3d. A shell may have gaps between its marks, so its centre is a mean and needn't be a level. Weight in a distant band can pull a mark far out, and the centre too.", "Densities of states are of both spins, and are converged to about 5%, except beside narrow peaks and in dips. Those at the Fermi level are averaged over about 0.1 eV, so beside a steep edge they take in its tail.", "The rest of the states lies in shells that aren't named, such as most elements' outer s, or in no orbital, as between the atoms. Most metals' empty p shells aren't projected on, so their neighbours' counts and shares take in part of that weight.", "These states are calculated without spin–orbit coupling, which would split Au 5d.", "The remaining notes are on the crystal's structure and ground state.", "r²SCAN puts the magnetic metals Cr, Fe and Co too low in energy beside many of their compounds, so one that has been made can seem unstable, most of all where that element is among its competing phases.", "r²SCAN can give a metal moments that are too large, or that the real one lacks, and can choose the wrong order."], "values": {"filled_shells": {"Cr 3d": {"electrons_per_atom": 4.8, "centre_eV": -1.66, "lower_mark_eV": -4.2, "upper_mark_eV": -0.3}, "Pd 4d": {"electrons_per_atom": 9.4, "centre_eV": -2.51, "lower_mark_eV": -4.7, "upper_mark_eV": -0.6}, "Au 5d": {"electrons_per_atom": 9.7, "centre_eV": -4.42, "lower_mark_eV": -5.5, "upper_mark_eV": -1.6}}, "states_at_the_fermi_level_per_eV_per_atom": 0.95, "mean_states_per_eV_per_atom_in_ranges_from_the_fermi_level": {"−1.5 to 0 eV": 1.56, "−0.3 to 0 eV": 1.12, "0 to 0.3 eV": 0.73, "0 to 1.5 eV": 0.41}, "shares_at_the_fermi_level_percent": {"Pd 4d": 56, "Cr 3d": 29, "Au 5d": 5, "the rest": 10}, "states_at_the_fermi_level_per_eV_per_atom_of_its_element": {"Cr 3d": 1.64, "Pd 4d": 0.8, "Au 5d": 0.26}}, "structure": {"cell": {"a": 4.805, "b": 8.383, "c": 4.797, "beta": 108.63}, "sites": [["Cr", "2a", 0, 0, 0], ["Pd", "4g", 0, 0.3329, 0], ["Pd", "4h", 0, 0.1648, 0.5], ["Au", "2d", 0, 0.5, 0.5]], "relaxed_in": "r²SCAN", "starting_structure": "a calculated one from the Alexandria database"}, "ground_state": {"method": "r²SCAN", "program": "our DFT code", "energy_above_hull_meV_per_atom": 22, "magnetic_order": "antiferromagnetic"}, "notes_on_the_results": {"notes": ["Within 1.5 eV of the Fermi level the density of states, per eV and atom and averaged over about 0.1 eV, is highest (1.91) at −0.50 eV. Within 1.5 eV of the Fermi level it is lowest (0.29) at the upper end of that range."]}, "run_times": {"this_property": ["Our DFT code, r²SCAN single point with density of states (12 atoms, 288 k-points, 1,694-point k-mesh for the density of states, spin-polarised): 75 s on 16 vCPUs (AMD EPYC)."]}}